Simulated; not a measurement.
{"formula": "RuIr3Cu2B3", "space_group": "Amm2", "property": "magnetic ground state among collinear orders", "method": {"name": "r²SCAN", "program": "dft", "known_error": "On metals with no moment on V to Ni or in an f shell in our tests, it told rightly whether a magnet has a net moment or is an antiferromagnet in 4 of 7, gave moments to 7 of 18 that have no magnetic order, and made weak magnets' moments several times too large. Its competing phases and elements may have used any of our builds. Put on one zero, their energies agreed within 0.13 meV per atom in nine of ten, but about one magnetic run in fifty ended in another state."}, "notes": ["The moments are spins alone, and a site's is that within a sphere whose radius is about 0.4 of its atom's shortest bond.", "The values with spin–orbit coupling rest on a further run, with no atom moved and the spins started along c. All the others leave it out."], "caution": "Some of these results are doubtful; see the notes after them.", "structure": {"cell": {"a": 2.811, "b": 2.823, "c": 25.291}, "sites": [["Ru", "2a", 0, 0, 0], ["Ir", "2a", 0, 0, 0.3997], ["Ir", "2b", 0.5, 0, 0.0999], ["Ir", "2b", 0.5, 0, 0.7001], ["Cu", "2a", 0, 0, 0.2715], ["Cu", "2b", 0.5, 0, 0.8276], ["B", "2a", 0, 0, 0.164], ["B", "2b", 0.5, 0, 0.5371], ["B", "2b", 0.5, 0, 0.9335]], "relaxed_in": "r²SCAN", "starting_structure": "a calculated one, made by putting other elements into a structure from the Materials Project or the Crystallography Open Database and relaxing it with the learned potential PET-OMat"}, "values": {"magnetic_order": "ferromagnetic", "kind_of_order_is_decided_in_this_method": false, "net_moment_μB_per_formula_unit": 0.16, "magnetisation_T": 0.019, "site_moments_μB": {"Ru": 0.09}, "spin_polarisation_at_fermi_level_percent": -7, "with_spin_orbit": {"net_spin_moment_μB_per_formula_unit": 0.0}, "without_it_on_the_same_k_points": {"net_spin_moment_μB_per_formula_unit": 0.13}, "list_of_orders": [{"order": "parallel spins", "energy_meV_per_magnetic_atom": 0}, {"order": "no moments", "energy_meV_per_magnetic_atom": 1.5}]}, "ground_state": {"method": "r²SCAN", "program": "dft", "energy_above_hull_meV_per_atom": 19}, "notes_on_the_results": {"notes": ["By their coarse meshes of k-points, the list's energies can be several meV off.", "The polarisation is averaged over about 0.1 eV, and is negative since it favours the minority spin.", "The magnetic order is undecided, since the lowest states are too close to rank with confidence. The values are for one of them. DFT often gives a metal weak moments that the real one lacks, so this one's may not be real.", "No state is clearly lower than this one, of those found from six collinear starts. The list's distances and energies, per Ru, are from rougher runs with fewer k-points, on the structure relaxed from parallel spins. With the full k-points, and relaxed only where that promised a gain, the best other state lies 1.6 meV per Ru higher. One rougher run, whose opposed spins are slight within the atomic spheres, ended 0.7 meV per Ru below parallel spins, and isn't counted among the other states.", "The moments vanish in a run with spin–orbit coupling, so the magnetic order that is given may exist only without it."]}}